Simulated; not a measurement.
{"material": "amorphous In₇₉Sn₂₁ oxide", "family": "amorphous oxide semiconductors", "design": {"base": "In", "second": "Sn", "second_percent": 21, "third": null, "third_percent": 0, "fourth": null, "fourth_percent": 0}, "nominal_atomic_percent": {"In": 30.33, "O": 61.61, "Sn": 8.06}, "method": "One cell of this glass, which learned potentials quenched from the melt and DFT then relaxed. One cell's values scatter about the glass's. Springs kept the hot anions from pairing. So fast a quench leaves more disorder than a real glass has, and the composition may really crystallise or unmix. VASP then calculated the cells in r²SCAN+rVV10 at one k-point, without spin. A cell counts as relaxed if no force is over 0.15 eV/Å. A learned potential proposes how the ions follow a strain or a field, and directions in which it slides are pinned. That can leave one cell's modulus a fifth too high. The moduli are Voigt's averages, an upper bound. Neighbours are counted within 1.32 times the cation's usual distance to its three nearest anions, and their means are over the cations. The mean bond length averages each kind of bond's median. The formation energy is from the elements' crystals and molecules, whose runs had their own cutoff and k-meshes, with no correction. The electrons' responses are plain r²SCAN's. ε∞ is from our DFT code, by perturbation theory on a 3×3×3 mesh, with the cells as VASP had relaxed them. The ions' part of κ is VASP's, with Born charges from a finite field at one k-point. The spectrum is VASP's, of independent electrons on a 3×3×3 mesh, with the empty bands raised by HSE06's shift. Tauc's line is fitted where α is 30,000 to 200,000 per cm, and no gap is given where it ends well below the cells' lowest transitions. The index is at 633 nm, from our DFT code's ε∞, with that spectrum's dispersion.", "check_against_measurements": {"summary": "Against measurements on dense films and bulk glasses of oxides and oxynitrides, this method's mean error, and its root-mean-square error in a change, were: density 1% low and 5% (45 cases); Young's modulus 18% low and 21% (29 cases); index 1% high and 3% (34 cases); dielectric constant κ 3% low and 37% (76 cases); Tauc gap 13% low and 23% (31 cases, and 1 with no value). Over amorphous materials of all sorts, they were 1% high and 2% for 50 bond lengths, and 1% high and 13% for 53 coordination numbers. No formation energy or thermal conductivity was compared. Those cases had ε∞ from VASP's finite field at one k-point, so the index and κ with our DFT code's ε∞ haven't been compared with measurements.", "properties": {"density": {"bar": "met", "least_change_taken_as_resolved": "12%"}, "Young's modulus": {"bar": "missed, with an error in a change of 21% (23% among films), against a bar of 11% and 64% for predicting no change", "least_change_taken_as_resolved": "26%"}, "refractive index": {"bar": "missed, with an error in a change of 4.1% among films, against a bar of 3.5% and 19% for predicting no change", "least_change_taken_as_resolved": "7%"}, "dielectric constant κ": {"bar": "missed, with an error in a change of 37% (45% among films), against a bar of 15% and 90% for predicting no change", "least_change_taken_as_resolved": "57%"}, "mean bond length": {"bar": "missed, with an error in a change of 2.7% among films, against a bar of 2% and 22% for predicting no change", "least_change_taken_as_resolved": "4%"}, "mean coordination number": {"bar": "missed, with an error in a change of 13% (15% among films), against a bar of 10% and 69% for predicting no change", "least_change_taken_as_resolved": "17%"}}}, "atoms_in_the_cell": {"In": 30, "O": 61, "Sn": 8}, "density_g_per_cm3": 6.779, "youngs_modulus_gpa": 97.091, "mean_coordination": 5.553, "mean_bond_length_angstrom": 2.128, "formation_energy_ev_per_atom": -1.764, "static_dielectric_constant": 17.305, "refractive_index": 2.208, "bulk_modulus_gpa": 89.609, "shear_modulus_gpa": 36.793, "electronic_dielectric_constant": 4.499, "hse06_gap_between_levels_at_gamma_ev": 1.971, "failures": [], "structure_from_the_learned_potential": {"cubic_cell_side_angstrom": 10.989, "positions_angstrom": {"In": [[1.35, 1.14, 3.988], [3.995, 6.605, 3.699], [10.583, 3.356, 9.29], [9.377, 1.292, 2.929], [10.134, 9.927, 8.978], [9.511, 4.763, 4.001], [4.405, 5.69, 7.313], [0.642, 8.981, 6.034], [4.499, 10.626, 4.914], [6.954, 7.617, 8.005], [9.836, 7.87, 2.664], [3.701, 3.174, 5.314], [7.18, 3.435, 7.388], [5.741, 0.557, 8.375], [10.902, 2.506, 6.384], [6.29, 4.798, 10.386], [1.691, 8.954, 10.774], [4.5, 7.359, 0.211], [7.466, 9.418, 10.558], [9.618, 6.911, 10.367], [4.056, 8.848, 8.02], [1.179, 1.109, 0.553], [9.574, 5.669, 6.968], [4.395, 10.797, 0.727], [2.273, 0.652, 7.591], [1.395, 6.103, 1.463], [8.409, 10.829, 6.092], [1.297, 5.977, 5.065], [7.055, 7.665, 4.985], [6.367, 2.011, 3.722]], "O": [[2.52, 10.441, 4.334], [5.929, 6.169, 4.059], [2.96, 7.151, 7.715], [7.594, 3.668, 4.081], [7.751, 0.419, 4.138], [5.171, 3.84, 6.869], [0.125, 6.154, 3.291], [5.141, 3.599, 3.01], [4.239, 4.077, 10.958], [5.335, 0.433, 2.618], [8.346, 5.241, 10.406], [8.131, 8.705, 3.431], [2.025, 1.927, 5.902], [0.31, 8.013, 9.453], [8.624, 8.27, 9.097], [3.262, 1.73, 0.609], [0.744, 10.71, 10.089], [3.704, 9.182, 10.2], [10.349, 1.281, 4.842], [10.936, 4.426, 5.556], [1.928, 9.65, 7.51], [6.763, 2.941, 9.417], [2.378, 6.712, 10.612], [2.912, 5.154, 2.41], [8.822, 6.39, 5.137], [9.503, 2.532, 10.853], [7.992, 0.468, 1.532], [2.433, 10.298, 1.41], [5.354, 7.461, 6.63], [2.414, 7.717, 4.543], [10.74, 5.434, 0.474], [0.242, 0.646, 2.287], [5.002, 1.601, 5.179], [7.258, 3.374, 1.174], [8.505, 5.704, 2.312], [2.667, 2.596, 3.396], [5.923, 0.613, 10.506], [0.672, 1.937, 8.213], [7.584, 5.6, 7.619], [6.042, 9.392, 8.853], [3.738, 1.601, 8.723], [10.726, 5.395, 8.783], [4.342, 10.655, 7.013], [0.135, 9.123, 4.011], [9.994, 3.273, 2.561], [3.24, 5.209, 5.337], [10.254, 10.353, 6.959], [5.413, 6.471, 9.376], [5.594, 9.116, 4.114], [9.028, 8.393, 0.743], [0.75, 8.145, 1.548], [7.744, 8.93, 6.445], [7.222, 1.266, 7.088], [3.462, 7.835, 2.07], [5.791, 5.941, 1.148], [5.961, 9.17, 1.017], [1.266, 3.076, 10.66], [2.604, 4.625, 8.403], [9.316, 3.413, 7.485], [8.484, 0.08, 9.734], [0.402, 6.969, 6.732]], "Sn": [[7.638, 1.656, 10.816], [9.188, 4.249, 0.984], [3.026, 3.15, 9.692], [6.652, 4.94, 2.669], [6.827, 10.005, 2.707], [3.585, 3.366, 1.807], [1.473, 6.408, 8.738], [1.958, 9.014, 2.985]]}}, "structure_relaxed_by_dft": {"cubic_cell_side_angstrom": 10.957, "positions_angstrom": {"In": [[1.316, 1.141, 3.975], [4.003, 6.638, 3.704], [10.556, 3.384, 9.292], [9.323, 1.273, 2.913], [10.127, 9.902, 8.93], [9.496, 4.721, 4.004], [4.4, 5.679, 7.26], [0.684, 8.963, 6.001], [4.467, 10.57, 4.902], [6.942, 7.61, 7.985], [9.797, 7.821, 2.667], [3.673, 3.168, 5.284], [7.167, 3.421, 7.33], [5.746, 0.567, 8.337], [10.881, 2.484, 6.4], [6.26, 4.781, 10.327], [1.68, 8.943, 10.75], [4.495, 7.35, 0.222], [7.459, 9.409, 10.537], [9.591, 6.884, 10.327], [4.055, 8.827, 8.017], [1.15, 1.132, 0.557], [9.55, 5.668, 6.959], [4.371, 10.767, 0.72], [2.28, 0.641, 7.581], [1.397, 6.074, 1.455], [8.435, 10.815, 6.042], [1.296, 5.956, 5.063], [7.043, 7.628, 4.986], [6.33, 1.983, 3.718]], "O": [[2.475, 10.408, 4.35], [5.919, 6.124, 4.063], [2.963, 7.142, 7.663], [7.573, 3.632, 4.093], [7.704, 0.392, 4.11], [5.153, 3.82, 6.841], [0.134, 6.112, 3.285], [5.116, 3.558, 2.983], [4.226, 4.053, 10.892], [5.298, 0.406, 2.617], [8.317, 5.207, 10.381], [8.092, 8.652, 3.421], [2.008, 1.908, 5.885], [0.31, 8.009, 9.424], [8.62, 8.253, 9.057], [3.246, 1.712, 0.609], [0.751, 10.71, 10.046], [3.689, 9.176, 10.173], [10.269, 1.285, 4.845], [10.914, 4.405, 5.569], [1.928, 9.608, 7.523], [6.763, 2.923, 9.369], [2.38, 6.699, 10.571], [2.942, 5.167, 2.391], [8.808, 6.365, 5.121], [9.501, 2.5, 10.84], [7.959, 0.424, 1.504], [2.403, 10.281, 1.42], [5.355, 7.449, 6.588], [2.391, 7.718, 4.548], [10.706, 5.409, 0.471], [0.213, 0.621, 2.28], [4.956, 1.585, 5.165], [7.245, 3.326, 1.182], [8.478, 5.669, 2.32], [2.604, 2.62, 3.372], [5.91, 0.607, 10.473], [0.755, 2.002, 8.244], [7.555, 5.582, 7.598], [6.036, 9.373, 8.835], [3.75, 1.607, 8.691], [10.691, 5.409, 8.77], [4.336, 10.623, 6.995], [0.099, 9.093, 3.996], [9.979, 3.243, 2.562], [3.244, 5.209, 5.315], [10.28, 10.367, 6.925], [5.4, 6.477, 9.344], [5.54, 9.036, 4.093], [8.971, 8.341, 0.751], [0.729, 8.108, 1.538], [7.751, 8.921, 6.423], [7.219, 1.268, 7.033], [3.451, 7.838, 2.071], [5.768, 5.904, 1.144], [5.929, 9.114, 1.005], [1.271, 3.133, 10.692], [2.576, 4.629, 8.348], [9.299, 3.394, 7.489], [8.479, 0.092, 9.682], [0.403, 6.963, 6.723]], "Sn": [[7.622, 1.647, 10.779], [9.164, 4.224, 0.992], [2.985, 3.149, 9.628], [6.626, 4.903, 2.666], [6.784, 9.94, 2.697], [3.55, 3.363, 1.779], [1.477, 6.42, 8.697], [1.924, 8.998, 2.971]]}}, "run_times": ["melt and quench on the learned potential PET-MAD-S 1.6, 3 runs (99 atoms): 3,208 to 3,982 s each on 16 vCPUs (AMD EPYC, Intel Xeon).", "r²SCAN response to a field in our DFT code, 4 runs (99 atoms): 31 to 34 s each on one H100."]}